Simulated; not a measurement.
{"formula": "La3Ni2RhSn3", "space_group": "P-62m", "property": "Bader charges", "method": {"name": "r²SCAN, with Bader's analysis of the density", "program": "our DFT code", "known_error": "In our tests on over 100 crystals, our DFT code's and VASP's mean charges of an element differed by 0.01 e in the median, and by about 0.3 e at most, in perchlorates, where our DFT code's match a calculation with all the electrons."}, "notes": ["A Bader charge is not an oxidation state: in a salt it's usually smaller, and in an alloy it also counts how the atoms share the space.", "Our own script averages the atoms' charges, and gives any maximum of the density on a bond between two like atoms of a non-metal or metalloid to those atoms.", "Electrons between the atoms, as in an electride, count as an atom's unless the density has a maximum there.", "The values leave out spin–orbit coupling."], "values": {"mean_charges_e": {"La": 1.34, "Ni": -0.91, "Rh": -1.06, "Sn": -0.38}, "mean_basin_volumes_Å3": {"La": 22.3, "Ni": 20.0, "Rh": 21.1, "Sn": 24.8}}, "structure": {"cell": {"a": 7.47, "c": 4.191}, "sites": [["La", "3f", 0.4181, 0, 0], ["Ni", "2d", "1/3", "2/3", 0.5], ["Rh", "1a", 0, 0, 0], ["Sn", "3g", 0.7514, 0, 0.5]], "relaxed_in": "r²SCAN", "starting_structure": "a calculated one from the Open Quantum Materials Database"}, "ground_state": {"method": "r²SCAN", "program": "our DFT code", "energy_above_hull_meV_per_atom": 13, "magnetic_order": "none"}, "run_times": {"this_property": ["Our DFT code, r²SCAN single point with Bader charges (9 atoms, 588 k-points): 31 s on 4 vCPUs (AMD EPYC)."]}}